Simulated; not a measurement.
{"formula": "Ge2O3(SO4)", "space_group": "Pmn2_1", "property": "Bader charges", "method": {"name": "r²SCAN+rVV10, with Bader's analysis of the density", "program": "our DFT code", "known_error": "In our tests on over 100 crystals, our DFT code's and VASP's mean charges of an element differed by 0.01 e in the median, and by about 0.3 e at most, in perchlorates, where our DFT code's match a calculation with all the electrons."}, "notes": ["Sites are numbered by element in the order of the structure's list, and are given only where an element's atoms differ by 0.05 e or more.", "A Bader charge is not an oxidation state: in a salt it's usually smaller, and in an alloy it also counts how the atoms share the space.", "Our own script averages the atoms' charges, and gives any maximum of the density on a bond between two like atoms of a non-metal or metalloid to those atoms.", "The remaining notes are on the crystal's structure and ground state.", "The gap in r²SCAN+rVV10 is typically 20 to 30% too narrow, by our tests."], "caution": "The crystal's structure or ground state is in some doubt; see the notes after the results.", "values": {"mean_charges_e": {"Ge": 2.56, "S": 3.97, "O": -1.3}, "charges_of_unlike_sites_e": {"O1": -1.39, "O2": -1.35, "O3": -1.23, "O4": -1.31, "O5": -1.25}, "mean_basin_volumes_Å3": {"Ge": 7.7, "S": 3.9, "O": 16.7}}, "structure": {"cell": {"a": 9.818, "b": 5.628, "c": 5.082}, "sites": [["Ge", "4b", 0.1564, 0.0608, 0], ["S", "2a", 0, 0.3915, 0.3102], ["O", "2a", 0, 0.193, 0.4874], ["O", "2a", 0, 0.6265, 0.4088], ["O", "2a", 0, 0.9258, 0.9419], ["O", "4b", 0.1246, 0.36, 0.1179], ["O", "4b", 0.2436, 0.8901, 0.2272]], "relaxed_in": "r²SCAN+rVV10", "starting_structure": "a calculated one from the Open Quantum Materials Database"}, "ground_state": {"method": "r²SCAN+rVV10", "program": "our DFT code", "energy_above_hull_meV_per_atom": 106, "magnetic_order": "none"}, "notes_on_the_results": {"notes": ["The basins leave out 3% of the cell, where the density is under 0.001 electrons per bohr³.", "The remaining notes are on the crystal's structure and ground state.", "The crystal's relaxation moved far from the starting structure."]}, "run_times": {"this_property": ["Our DFT code, r²SCAN+rVV10 single point with Bader charges (20 atoms, 144 k-points): 17 s on 16 vCPUs (AMD EPYC)."]}}